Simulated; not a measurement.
{"formula": "Rb3Ag2CeCl9", "space_group": "P-3m1", "property": "relaxed structure and formation energy", "method": {"name": "r²SCAN+rVV10", "program": "dft", "known_error": "On compounds with a large volume per atom in our tests, it missed measured formation enthalpies by 0.06 eV per atom and volumes by 1.7% on average. Its competing phases and elements may have used any of our builds. Put on one zero, their energies agreed within 0.13 meV per atom in nine of ten, but about one magnetic run in fifty ended in another state."}, "notes": ["A learned potential took the relaxation's first steps, and DFT finished it. No distortion of lower symmetry was looked for, except any that an order of spins or orbitals brings, so the crystal may be unstable against one.", "The hull is built from a list of measured and predicted phases of these elements, in the same method. Most of those were relaxed by a learned potential and then loosely by DFT, which in a few left the potential's cell as it was.", "In our tests the cohesive energies of 22 transition metals missed by 0.4 eV per atom on average, and a compound carries its elements' errors in proportion.", "A label such as Rb1 counts that element's sites, in the structure's order.", "The formation energy is relative to bcc Rb, fcc Ag, fcc Ce and Cl₂ molecules.", "Our list of phases has no other structure of this formula, so none was compared.", "r²SCAN+rVV10 puts Cu's and Ag's filled d levels too high, so such a compound's gap is typically 1 to 2 eV too narrow, and can close."], "caution": "Some of these results are doubtful; see the notes after them.", "structure": {"cell": {"a": 7.408, "c": 9.318}, "sites": [["Rb", "1a", 0, 0, 0], ["Rb", "2d", "1/3", "2/3", 0.2732], ["Ag", "2d", "1/3", "2/3", 0.8436], ["Ce", "1b", 0, 0, 0.5], ["Cl", "3e", 0.5, 0, 0], ["Cl", "6i", 0.1665, 0.8335, 0.6653]], "relaxed_in": "r²SCAN+rVV10", "before_relaxation": {"source": "a calculated one from the Alexandria database", "space_group": "P-3m1", "cell": {"a": 7.572, "c": 9.514}, "sites": [["Rb", "1a", 0, 0, 0], ["Rb", "2d", "1/3", "2/3", 0.2684], ["Ag", "2d", "1/3", "2/3", 0.8452], ["Ce", "1b", 0, 0, 0.5], ["Cl", "3e", 0.5, 0, 0], ["Cl", "6i", 0.1641, 0.8359, 0.6636]]}}, "values": {"formation_energy_eV_per_atom": -1.882, "energy_above_hull_meV_per_atom": 38, "cohesive_energy_eV_per_atom": 3.55, "band_gap_eV": 0.18, "gap_is_direct": true, "least_direct_gap_eV": 0.18, "density_g_per_cm3": 3.49, "volume_Å3_per_atom": 29.52, "magnetic_order": "none", "dimensions_of_bonding": 3, "is_polar": false, "nearest_neighbours_Å": {"Ag–Cl": 2.59, "Ce–Cl": 2.63, "Rb–Cl": 3.32}, "neighbours": {"Rb1": "12 Cl (6 at 3.70 and 6 at 3.78 Å) [RbCl₁₂ cuboctahedron]", "Rb2": "9 Cl (3 at 3.32 and 6 at 3.75 Å) [3 more Cl at 4.23 Å]", "Ag": "6 Cl (3 at 2.59 and 3 at 2.71 Å) [AgCl₆ octahedron]", "Ce": "6 Cl at 2.63 Å [CeCl₆ octahedron]", "Cl1": "2 Ag at 2.59 Å (180° apart) and 4 Rb (2 at 3.32 and 2 at 3.70 Å)", "Cl2": "1 Ce at 2.63 Å, 1 Ag at 2.71 Å and 3 Rb (2 at 3.75 and 1 at 3.78 Å)"}, "lowest_mixture_of_other_formulas": [{"formula": "Rb2CeCl5", "space_group": "Pnma", "share_of_atoms": 0.533, "formation_energy_eV_per_atom": -2.579, "structure_is_from": "the Materials Project"}, {"formula": "RbAgCl3", "space_group": "Pm-3m", "share_of_atoms": 0.333, "formation_energy_eV_per_atom": -1.366, "structure_is_from": "the Materials Project"}, {"formula": "AgCl", "space_group": "Fm-3m", "share_of_atoms": 0.133, "formation_energy_eV_per_atom": -0.673, "structure_is_from": "the Materials Project"}], "energy_above_that_mixture_meV_per_atom": 38}, "notes_on_the_results": {"notes": ["With a gap as narrow as this crystal's, r²SCAN+rVV10 can put the wrong valley lowest, as it does in Ge.", "Through its 6 Cl, Ag shares corners with 3 Ag (Ag–Cl–Ag 180°) and 3 Ce. Through its 6 Cl, Ce shares corners with 6 Ag. That count leaves out Rb.", "No lower state came from starting with parallel or opposed spins. The first, coarse run had moments, which died in the relaxation.", "The band gap is direct, at Γ. The conduction bands are as low at A, to within 0.01 eV."]}, "run_times": {"relaxation_and_ground_state": ["The learned potential PET-MAD, first guess at the structure, which DFT may not use (15 atoms): 9 s on 4 vCPUs (AMD EPYC).", "r²SCAN+rVV10 single point, 3 runs (15 atoms): from 17 s (4×4×4 k-mesh, light settings) to 39 s (18 k-points, spin-polarised) on 4 vCPUs (AMD EPYC), summing to 81 s.", "r²SCAN+rVV10 single point, 7 runs: from 8 s (15 atoms, 144 k-points) to 30 s (30 atoms, 32 k-points, spin-polarised, light settings) on 16 vCPUs (Intel Xeon), summing to 2.2 min.", "r²SCAN+rVV10 relaxation, 4 runs (15 atoms, 100 k-points, spin-polarised): from 12 s (2 steps) to 30 s (7 steps) on 16 vCPUs (Intel Xeon), summing to 98 s.", "r²SCAN+rVV10 single point with band energies (15 atoms, 72 k-points, bands at 38 k-points): 13 s on 16 vCPUs (Intel Xeon).", "r²SCAN+rVV10 single point with band energies (15 atoms, 72 k-points, bands at 6 k-points): 21 s on 4 vCPUs (AMD EPYC).", "Together these used 72 vCPU-minutes."]}}